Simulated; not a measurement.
{"series": "Core levels after adsorption of fluorinating gases on hydroxylated α-Al₂O₃(0001), with 15.3 bridging OH per nm²", "what_changes": "the gas", "about": "These values are gathered from the members' own records, and the series may have further members that aren't given here. A pair of members is compared in the methods that have both. The methods disagree on it if two put it in opposite orders, each by more than any stated margin, and it's otherwise too close to tell if one is within that margin. Signs are counted likewise. A percentage is null where the mean size is within the margin. Agreement between methods doesn't show that they're right.", "quantities": [{"quantity": "F 1s binding energy from the clean face's vacuum level, in eV", "methods_and_checks": ["Plane-wave PAW DFT in VASP 6.6.1, as the difference of total energies with and without a core hole, corrected on a surface for the hole's periodic images. Each functional takes the same structure, which r²SCAN+rVV10 in our DFT code relaxed, mostly from a learned potential's proposal. Each element's binding energies are tied to one measured line, so the functionals' agreement on their size shows little, and it's their changes between members that test them. The runs have a frozen core, and on our test molecules r²SCAN's 2p shifts of Al, Si, P and S were on average 6 to 7% larger than all-electron PySCF's, by up to 0.6 eV, and some metals' were off by as large a share or more. A small shift whose initial- and final-state parts nearly cancel can be off by a larger one. A member with unlike atoms of an element gives the sort that its note names. Unless the quantity names an element, that atom can be of another element from one member to the next, as the one that binds comes first. Outside metals each face has its own zero, its vacuum level, so a change of binding energy between faces includes that of their potentials, and spectra wouldn't show it as it stands. Members can differ in their site and coverage, and their own records have the known errors."], "members": [{"member": "HF", "note": "1s of F in HF (which has no bond to the surface), bonded to H; its sort is unchecked against measurements", "r²SCAN": 689.75, "HSE06": 689.67, "PBEsol": 689.73}, {"member": "ClF3", "note": "1s of F in ClF3 (which has no bond to the surface), bonded to Cl; the mean of 2 at 689.36 and 1 at 689.59 in r²SCAN; its own record has a doubt; its sort is unchecked against measurements. At least one line's energy was slow to settle, probably as electrons drifted into a level that the hole pulls down, so every functional's value may include some or all of that transfer. At least one line's values, but for PBEsol's, are from a second start, which stops sooner, with less transfer of electrons, and where a transfer is real the first may be the better.", "HSE06": 689.45, "PBEsol": 689.4}, {"member": "BrF3", "note": "1s of F in BrF3, bonded to Br; its own record has a doubt; its sort is unchecked against measurements. Its energy was slow to settle, probably as electrons drifted into a level that the hole pulls down, so every functional's value may include some or all of that transfer. Its values, but for PBEsol's, are from a second start, which stops sooner, with less transfer of electrons, and where a transfer is real the first may be the better.", "r²SCAN": 689.19, "HSE06": 689.14, "PBEsol": 689.2}, {"member": "PF5", "note": "1s of F in PF5, bonded to P; the mean of 1 at 690.89 and 4 at 690.89 in r²SCAN; its sort is unchecked against measurements", "r²SCAN": 690.89, "HSE06": 690.8, "PBEsol": 690.84}]}, {"quantity": "shift of the named atom's line from the free molecule's, in eV", "methods_and_checks": ["Plane-wave PAW DFT in VASP 6.6.1, as the difference of total energies with and without a core hole, corrected on a surface for the hole's periodic images. Each functional takes the same structure, which r²SCAN+rVV10 in our DFT code relaxed, mostly from a learned potential's proposal. Each element's binding energies are tied to one measured line, so the functionals' agreement on their size shows little, and it's their changes between members that test them. The runs have a frozen core, and on our test molecules r²SCAN's 2p shifts of Al, Si, P and S were on average 6 to 7% larger than all-electron PySCF's, by up to 0.6 eV, and some metals' were off by as large a share or more. A small shift whose initial- and final-state parts nearly cancel can be off by a larger one. A member with unlike atoms of an element gives the sort that its note names. Unless the quantity names an element, that atom can be of another element from one member to the next, as the one that binds comes first. Outside metals each face has its own zero, its vacuum level, so a change of binding energy between faces includes that of their potentials, and spectra wouldn't show it as it stands. Members can differ in their site and coverage, and their own records have the known errors."], "members": [{"member": "HF", "note": "1s of F in HF (which has no bond to the surface), bonded to H; counted from free HF's F bonded to H; its sort is unchecked against measurements", "r²SCAN": -4.56, "HSE06": -4.64, "PBEsol": -4.58}, {"member": "BrF3", "note": "3d5/2 of Br in BrF3, bonded to 3 F, and to O of the surface; counted from free BrF3's Br bonded to 3 F; its own record has a doubt; its sort is unchecked against measurements. Its energy was slow to settle, probably as electrons drifted into a level that the hole pulls down, so every functional's value may include some or all of that transfer. Its values, but for PBEsol's, are from a second start, which stops sooner, with less transfer of electrons, and where a transfer is real the first may be the better.", "r²SCAN": -3.95, "HSE06": -3.7, "PBEsol": -4.05}, {"member": "PF5", "note": "2p3/2 of P in PF5, bonded to 5 F, and to O of the surface; counted from free PF5's P bonded to 5 F; its sort is unchecked against measurements", "r²SCAN": -3.75, "HSE06": -3.8, "PBEsol": -3.72}], "agreement": {"margin": 0.1, "all methods": {"on_each_member's_sign": {"agree": 3, "disagree": 0}, "on_each_pair's_order": {"agree": 2, "disagree": 0, "too_close_to_tell": 1}}, "HSE06 against r²SCAN": {"on_each_member's_sign": {"agree": 3, "disagree": 0}, "on_each_pair's_order": {"agree": 2, "disagree": 0, "too_close_to_tell": 1}, "mean_difference": 0.04, "mean_absolute_difference_as_percent_of_the_mean_size": 3.1, "mean_absolute_difference_in_changes_between_members_as_percent_of_their_mean_size": 40.7}, "PBEsol against r²SCAN": {"on_each_member's_sign": {"agree": 3, "disagree": 0}, "on_each_pair's_order": {"agree": 3, "disagree": 0}, "mean_difference": -0.03, "mean_absolute_difference_as_percent_of_the_mean_size": 1.2, "mean_absolute_difference_in_changes_between_members_as_percent_of_their_mean_size": 16.0}}}, {"quantity": "shift from the substrate's own line, of a surface atom that the species has changed, in eV", "methods_and_checks": ["Plane-wave PAW DFT in VASP 6.6.1, as the difference of total energies with and without a core hole, corrected on a surface for the hole's periodic images. Each functional takes the same structure, which r²SCAN+rVV10 in our DFT code relaxed, mostly from a learned potential's proposal. Each element's binding energies are tied to one measured line, so the functionals' agreement on their size shows little, and it's their changes between members that test them. The runs have a frozen core, and on our test molecules r²SCAN's 2p shifts of Al, Si, P and S were on average 6 to 7% larger than all-electron PySCF's, by up to 0.6 eV, and some metals' were off by as large a share or more. A small shift whose initial- and final-state parts nearly cancel can be off by a larger one. A member with unlike atoms of an element gives the sort that its note names. Unless the quantity names an element, that atom can be of another element from one member to the next, as the one that binds comes first. Outside metals each face has its own zero, its vacuum level, so a change of binding energy between faces includes that of their potentials, and spectra wouldn't show it as it stands. Members can differ in their site and coverage, and their own records have the known errors."], "members": [{"member": "BrF3", "note": "1s of surface O bonded to H and 2 Al, and to Br of the species; its sort is unchecked against measurements", "r²SCAN": 1.87, "HSE06": 1.87, "PBEsol": 1.82}, {"member": "PF5", "note": "1s of surface O bonded to H and Al, and to P of the species; its sort is unchecked against measurements", "r²SCAN": 2.75, "HSE06": 2.79, "PBEsol": 2.57}], "agreement": {"margin": 0.1, "all methods": {"on_each_member's_sign": {"agree": 2, "disagree": 0}, "on_each_pair's_order": {"agree": 1, "disagree": 0}}, "HSE06 against r²SCAN": {"on_each_member's_sign": {"agree": 2, "disagree": 0}, "on_each_pair's_order": {"agree": 1, "disagree": 0}, "mean_difference": 0.02, "mean_absolute_difference_as_percent_of_the_mean_size": 0.9, "mean_absolute_difference_in_changes_between_members_as_percent_of_their_mean_size": 4.5}, "PBEsol against r²SCAN": {"on_each_member's_sign": {"agree": 2, "disagree": 0}, "on_each_pair's_order": {"agree": 1, "disagree": 0}, "mean_difference": -0.115, "mean_absolute_difference_as_percent_of_the_mean_size": 5.0, "mean_absolute_difference_in_changes_between_members_as_percent_of_their_mean_size": 14.8}}}]}